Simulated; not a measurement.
{"formula": "Hf2Co2Sn", "space_group": "P4/mbm", "property": "altermagnetism and spin splitting", "method": {"name": "r²SCAN", "program": "The DFT code and BoltzTraP2 26.3.1", "known_error": "Its classing of a given order agreed with a second analysis for all 137 antiferromagnets in our tests, and r²SCAN overstated the largest splitting by 40% in the one metal that we set against photoemission (Yang et al., arXiv:2405.12575)."}, "notes": ["These values belong to the calculated collinear order, which may well not be the real one, and another order would have others.", "The remaining notes are on the crystal's structure and ground state.", "r²SCAN puts the magnetic metals Cr, Fe and Co too low in energy beside many of their compounds, so one that has been made can seem unstable, most of all where that element is among its competing phases.", "r²SCAN can give a metal moments that are too large, or that the real one lacks, and can choose the wrong order."], "structure": {"cell": {"a": 7.106, "c": 3.351}, "sites": [["Hf", "4g", 0.1711, 0.6711, 0], ["Co", "4h", 0.38, 0.88, 0.5], ["Sn", "2b", 0, 0, 0.5]], "relaxed_in": "r²SCAN", "starting_structure": "a calculated one from the Alexandria database"}, "values": {"is_altermagnet": true, "largest_spin_moment_within_a_sphere_μB": 1.38, "wave_type": "d", "mean_splitting_in_the_top_1_eV_of_filled_states_eV": 0.072, "mean_splitting_in_the_bottom_1_eV_of_empty_states_eV": 0.074, "largest_splitting_in_those_filled_states_eV": 0.466, "largest_spin_polarisation_of_a_current_percent": 23, "is_clearly_below_other_sorts_of_order": null, "best_other_order_less_best_altermagnet_meV_per_magnetic_atom": 36}, "ground_state": {"method": "r²SCAN", "program": "dft", "energy_above_hull_meV_per_atom": 33, "magnetic_order": "antiferromagnetic"}, "notes_on_the_results": {"notes": ["In the calculated order, spins are parallel out to 3.35 Å, and opposed in all of the Co–Co pairs at 4.00 Å and in none at 4.13 Å. The real crystal's pattern can be another.", "It is an altermagnet, of d-wave type. No translation or inversion takes one spin's atoms to the other's, but a fourfold rotation does. So the two spins' bands are split, with a sign that changes across two surfaces through Γ. Of the orders that were searched, the best that isn't an altermagnet lies 68 meV per Co higher. An order that alternates from cell to cell is no altermagnet. For each of the 5 distinct ways to double the cell, the one that is most like this order was also run, with no atom moved from this order's own relaxed structure. The lowest of those, which alternates across the (100) planes, lies 36 meV per Co higher. The energy that is given for the best other order counts the lowest of the doubled cells too.", "The splittings leave out spin–orbit coupling, and are between each band and the same band of the other spin at its k-point. A mean splitting is over a mesh of 1,009 k-points that is skewed to keep off the planes where symmetry allows no splitting. The largest splitting found in the top 1 eV of the filled states is 0.47 eV, between −1.08 and −0.61 eV from the Fermi level, at a point near k = (0.29, 0.15, 0.46). Bands are paired in order of energy, which understates a splitting where they cross. By BoltzTraP2, at 300 K and with one relaxation time for both spins, a current is polarised by up to 23%, one way along [1 1 0] and the other way along [1 −1 0]. Here k is in the reciprocal axes of the conventional cell."]}, "run_times": {"this_property": ["r²SCAN single point with band energies (10 atoms, 500 k-points, bands at 504 k-points, spin-polarised): 28 s on 16 vCPUs (AMD EPYC).", "BoltzTraP2, band interpolation and Boltzmann transport for one spin (10 atoms, 6 bands, 204 irreducible k-points): 3 s on 16 vCPUs (Intel Xeon).", "r²SCAN single point, 6 runs (spin-polarised): from 19 s to 77 s (both of those: 20 atoms, 160 k-points) on 16 vCPUs, summing to 3.7 min.", "Together these used 67 vCPU-minutes."]}}